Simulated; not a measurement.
{"formula": "KCl", "space_group": "Fm-3m", "property": "lattice thermal conductivity", "of": {"temperature_K": 300}, "method": {"name": "the phonons' Boltzmann equation with three-phonon, four-phonon and isotope scattering, and wave-like tunnelling between branches, on forces from r²SCAN+rVV10", "program": "The DFT code, phono3py 4.13 and FourPhonon 1.3, with our own scripts for the force constants", "known_error": "In our test of r²SCAN near 300 K on 44 crystals that are bonded in three dimensions, it lay typically 13% above single crystals' measured values and 50% above polycrystals', and one in ten was off by a factor of 2."}, "notes": ["The conductivity is a mean over directions, for the perfect lattice as it is at 0 K, whether or not that survives to this temperature.", "The force constants were fitted to the forces in 72 randomly displaced supercells, with Born charges found by perturbation theory with r²SCAN.", "The strongest bonds set the cubic forces' share, which says little of a loosely held atom.", "The carriers' medians are weighted by the heat that each mode carries, and that of the free path needn't be the product of the other two. These medians follow whichever modes still carry the heat, so more scattering can raise them.", "Branches are counted from the lowest at each wavevector.", "The phonons' mesh has 9,261 wavevectors, and a listed mode's share of the heat is that of all its equivalent wavevectors together. The modes nearest Γ also stand for the longer waves that the mesh misses, so their shares, and those of the lowest frequencies, depend on the mesh. The four-phonon rates are sampled at random, so the lifetime and share of a mode that is scattered mostly that way can be far off.", "Tunnelling between branches is in the conductivity, and is left out of the shares of the heat and of the medians.", "The grains' walls are taken to scatter every phonon.", "Wavevectors q are in the reciprocal axes of the conventional cell.", "The remaining notes are on the crystal's structure and ground state.", "The gap of a halide in r²SCAN+rVV10 is typically 25 to 35% too narrow, by our tests."], "caution": "The crystal's structure or ground state is in some doubt; see the notes after the results.", "values": {"conductivity_W_per_m_K": 6.9, "isotopically_pure_conductivity_W_per_m_K": 7.0, "conductivity_in_100_nm_grains_W_per_m_K": 5.8, "frequency_below_which_heat_is_carried_in_100_nm_grains_cm-1": {"50%": 83, "90%": 137}, "percent_of_heat_by_the_lowest_three_branches_in_100_nm_grains": 87, "lattice_thermal_diffusivity_mm2_per_s": 5.2, "isochoric_heat_capacity_MJ_per_m3_K": 1.32, "heat_carriers": {"median_free_path_nm": 13, "median_speed_km_per_s": 2.5, "median_lifetime_ps": 4.1, "percent_of_heat_capacity_that_carries_half_the_heat": 14}, "frequency_below_which_heat_is_carried_cm-1": {"50%": 78, "90%": 135}, "percent_of_heat_by_frequency_cm-1": {"0 to 20": 6, "20 to 40": 8, "40 to 60": 15, "60 to 80": 22, "80 to 100": 20, "100 to 120": 12, "120 to 140": 9, "140 to 160": 5, "over 160": 3}, "percent_of_heat_by_branch": {"1": 32, "2": 31, "3": 25, "4": 6, "5": 3, "6": 3}, "modes_that_carry_the_most_heat": [{"branch": 3, "at": "q = (1/21, 1/21, 1/21)", "equivalent_wavevectors": 8, "frequency_cm-1": 17, "speed_km_per_s": 3.8, "lifetime_ps": 80, "percent_of_heat": 1.8}, {"branch": 1, "at": "q = (2/21, 2/21, 0)", "equivalent_wavevectors": 12, "frequency_cm-1": 13, "speed_km_per_s": 1.8, "lifetime_ps": 140, "percent_of_heat": 0.8}, {"branch": 2, "at": "q = (2/21, 0, 0)", "equivalent_wavevectors": 6, "frequency_cm-1": 9, "speed_km_per_s": 1.7, "lifetime_ps": 210, "percent_of_heat": 0.7}, {"branch": 1, "at": "q = (2/21, 0, 0)", "equivalent_wavevectors": 6, "frequency_cm-1": 9, "speed_km_per_s": 1.7, "lifetime_ps": 210, "percent_of_heat": 0.7}, {"branch": 1, "at": "q = (4/21, 2/21, 0)", "equivalent_wavevectors": 24, "frequency_cm-1": 20, "speed_km_per_s": 1.7, "lifetime_ps": 74, "percent_of_heat": 0.7}, {"branch": 1, "at": "q = (5/21, 1/7, 1/21)", "equivalent_wavevectors": 48, "frequency_cm-1": 29, "speed_km_per_s": 2.5, "lifetime_ps": 15, "percent_of_heat": 0.6}, {"branch": 2, "at": "q = (1/7, 1/21, 1/21)", "equivalent_wavevectors": 24, "frequency_cm-1": 19, "speed_km_per_s": 3.1, "lifetime_ps": 17, "percent_of_heat": 0.6}, {"branch": 1, "at": "q = (1/3, 5/21, 1/21)", "equivalent_wavevectors": 48, "frequency_cm-1": 40, "speed_km_per_s": 2.2, "lifetime_ps": 18, "percent_of_heat": 0.5}], "heat_capacity_weighted_anharmonic_linewidth_percent_of_frequency": 2.9, "that_linewidth_without_four_phonon_scattering_percent": 1.3, "cubic_forces_at_classical_thermal_displacements_percent_of_harmonic": 29, "four_phonon_percent_of_heat_carrying_phonons_scattering": 31, "tunnelling_percent_of_conductivity": 2}, "measured": ["The measured thermal conductivity of the lattice is 7.1 W/(m K), at 300 K (quoted by Toher et al., arXiv:1407.7789, 2014).", "Defects scatter too, so a real sample's value tends to lie below a perfect crystal's.", "Measured: thermal conductivity 7 W/(m K) (273 K).", "Measured: thermal conductivity 6.69 W/(m K) (NaCl type, single crystal).", "Measured: thermal conductivity 6.53 W/(m K) (single crystal, 285 K, artificial crystal)."], "structure": {"cell": {"a": 6.235}, "sites": [["K", "4a", 0, 0, 0], ["Cl", "4b", 0.5, 0.5, 0.5]], "relaxed_in": "r²SCAN+rVV10", "starting_structure": "a measured one from the Crystallography Open Database"}, "ground_state": {"method": "r²SCAN+rVV10", "program": "dft", "energy_above_hull_meV_per_atom": 0, "magnetic_order": "none"}, "notes_on_the_results": {"notes": ["The conductivity would be 93% higher without four-phonon scattering, and 11% lower in the relaxation-time approximation. The rise without four-phonon scattering is more than those collisions' share suggests, partly since it rests on modes with little other scattering, which are sampled coarsely.", "By the fitted force constants, the lowest optical mode at Γ is 155 cm⁻¹, with 52% of its kinetic energy on Cl and 48% on K; and the lowest mode of the waves that double the cell, at X, is 56 cm⁻¹, moving the atoms mostly across the wavevector, with 52% of its kinetic energy on K and 48% on Cl.", "A separate calculation of its harmonic spectrum, by frozen waves, found no imaginary mode at its own wavevectors.", "The remaining notes are on the crystal's structure and ground state.", "Learned potentials relaxed some other structures of this formula and put them higher, and DFT didn't calculate them, so one may still be lower."]}, "run_times": {"this_property": ["Drawing of randomly displaced supercells: 2 s on 4 vCPUs (Intel Xeon).", "r²SCAN+rVV10 single point, 58 runs: from 6 s (24 atoms, 2 k-points) to 17 s (28 atoms, 6 k-points) on 4 vCPUs (AMD EPYC), summing to 11 min.", "r²SCAN+rVV10 single point, 18 runs: from 6 s (28 atoms, 2×2×2 k-mesh) to 13 s (30 atoms, 2×2×2 k-mesh) on 16 vCPUs (AMD EPYC), summing to 2.6 min.", "r²SCAN DFPT permittivity and Born charges with their ground state (2 atoms, 5×5×5 k-mesh, further k-points of its own for the field's response): 7 s on 4 vCPUs (AMD EPYC).", "phono3py and FourPhonon, phonon Boltzmann transport with three-phonon scattering and randomly sampled four-phonon processes, after a fit of force constants to given forces (2 atoms, 9,261 three-phonon q-points): 72 s on 16 vCPUs (AMD EPYC).", "Together these used 1.8 vCPU-hours."]}}